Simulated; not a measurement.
{"material": "amorphous Sb₁₉As₁₅Se₆₆", "family": "infrared chalcogenide glasses", "design": {"base": "Se", "second": "Sb", "second_percent": 19, "third": "As", "third_percent": 15, "fourth": null, "fourth_percent": 0}, "nominal_atomic_percent": {"As": 15.0, "Sb": 19.0, "Se": 66.0}, "method": "One cell of this glass. A learned potential (a NEP) made a melt of about 100 atoms at 1400 K. The DFT code then cooled it on r²SCAN+rVV10's own forces, from 1200 to 300 K at 14 K/ps under 0.3 GPa, at Γ, with large-core PAW datasets, a cutoff of 300 eV, a smearing of 0.15 eV, steps of 10 fs and a loose convergence of the electrons. It then relaxed the atoms and the volume at 0 K, with its usual datasets. One cell's values scatter about the glass's. The load was chosen to bring six trial glasses near their measured densities when a learned potential cooled them. So fast a quench leaves more disorder than a real glass has, and the composition may really crystallise or unmix. The DFT code calculated the cells in r²SCAN+rVV10 at Γ, without spin. A cell counts as relaxed if no force is over 0.15 eV/Å. A learned potential proposes how the ions follow a strain or a field, and directions in which it slides are pinned. That can leave one cell's modulus a fifth too high. The moduli are Voigt's averages, an upper bound. Neighbours are counted within 0.4 Å of the sum of their covalent radii but not across four-membered rings, and their means are over the atoms. The mean bond length averages each kind of bond's median. The formation energy is from the elements' crystals, in the same build and at the same cutoff but on their own k-meshes, with no correction. The electrons' responses are plain r²SCAN's. ε∞ and the Born charges are by perturbation theory, on a shifted 2×2×2 mesh. The spectrum is the DFT code's, of independent electrons on a 2×2×2 mesh, with the empty bands raised by HSE06's shift. Tauc's line is fitted where α is 100,000 to 400,000 per cm. The index is at 1550 nm, from that spectrum alone. The index leaves out the defects' absorption, below the Tauc gap or under 0.25 eV in r²SCAN. From that cut up to the foot of the range of Tauc's fit, or to 0.2 eV above the cut if that is higher, ε₂ is capped by a curve of Tauc's form, (1 − cut/E)², which is scaled to meet the spectrum there, so that ε₂ falls to zero with no step. That shape is a choice. The cut, and the share of ε₂ that the cap keeps, are the whole glass's. A nearly gapless cell's index can be a fifth from the others'. In plain r²SCAN this cell's gap is 1.33 eV at Γ, but 1.24 eV on the spectrum's mesh, so a gap at Γ overstates its band gap.", "check_against_measurements": "None of these values has been checked against measurements.", "atoms_in_the_cell": {"As": 15, "Sb": 19, "Se": 66}, "density_g_per_cm3": 4.693, "youngs_modulus_gpa": null, "mean_coordination": 2.36, "mean_bond_length_angstrom": 2.51, "formation_energy_ev_per_atom": -0.085, "static_dielectric_constant": 15.971, "refractive_index": 2.928, "tauc_gap_ev": null, "bulk_modulus_gpa": null, "shear_modulus_gpa": null, "electronic_dielectric_constant": 8.653, "hse06_gap_between_levels_at_gamma_ev": 1.806, "failures": [], "structure_relaxed_by_dft": {"cubic_cell_side_angstrom": 14.519, "positions_angstrom": {"As": [[1.276, 5.024, 2.794], [11.637, 9.48, 1.421], [8.426, 11.491, 7.18], [5.581, 1.97, 6.88], [10.27, 6.178, 1.863], [7.16, 4.299, 9.115], [0.087, 7.861, 0.131], [12.911, 10.151, 10.095], [2.738, 8.651, 3.466], [11.174, 7.41, 7.655], [7.562, 4.417, 3.651], [10.55, 12.247, 10.415], [2.394, 12.219, 5.383], [0.029, 7.536, 12.191], [8.72, 1.111, 9.168]], "Sb": [[7.56, 10.307, 3.81], [13.986, 12.859, 13.421], [9.348, 6.28, 11.434], [1.792, 13.113, 9.829], [0.059, 10.776, 2.937], [12.559, 4.522, 5.322], [12.985, 12.788, 7.476], [11.267, 13.836, 1.131], [2.043, 1.574, 5.497], [3.26, 6.258, 6.597], [8.043, 10.976, 14.402], [7.29, 13.999, 4.384], [5.25, 11.543, 10.668], [10.339, 1.445, 4.248], [4.659, 9.816, 7.651], [14.233, 5.867, 8.303], [5.75, 7.869, 1.107], [10.839, 1.281, 12.39], [5.669, 13.275, 13.653]], "Se": [[14.353, 10.681, 8.244], [0.172, 12.784, 4.552], [3.32, 2.155, 7.711], [2.222, 0.533, 13.009], [3.61, 14.177, 4.684], [8.926, 2.538, 11.116], [13.349, 0.539, 0.132], [9.378, 8.912, 11.646], [6.157, 11.948, 5.449], [7.22, 9.351, 12.519], [12.321, 13.789, 9.829], [3.221, 11.058, 3.38], [2.966, 3.376, 2.185], [8.907, 6.41, 3.848], [8.531, 12.474, 2.644], [10.567, 10.964, 8.36], [12.262, 1.955, 5.86], [2.02, 8.464, 5.736], [4.56, 13.945, 1.378], [2.668, 0.886, 10.746], [11.755, 3.609, 13.164], [6.262, 1.226, 9.082], [5.559, 6.16, 11.864], [4.088, 12.85, 8.66], [9.338, 9.865, 5.65], [13.924, 3.642, 2.837], [3.198, 5.903, 13.733], [5.51, 7.423, 7.099], [7.48, 5.638, 13.152], [5.249, 2.545, 14.334], [12.602, 7.192, 13.553], [11.982, 11.095, 3.157], [3.713, 3.3, 4.401], [8.571, 3.516, 1.653], [7.088, 10.113, 8.673], [1.272, 2.761, 13.531], [4.934, 7.635, 3.576], [9.219, 9.158, 1.49], [5.237, 4.184, 10.678], [12.047, 7.473, 2.851], [2.136, 6.683, 8.892], [0.436, 4.336, 6.327], [10.91, 3.817, 2.104], [13.279, 7.595, 6.508], [0.123, 9.894, 11.795], [6.024, 4.398, 6.975], [1.425, 3.904, 11.535], [7.812, 6.592, 9.347], [0.957, 11.648, 0.655], [3.553, 12.121, 12.678], [11.514, 11.962, 13.831], [9.382, 0.634, 14.421], [3.933, 9.384, 10.125], [3.598, 8.171, 14.205], [0.986, 5.583, 0.352], [0.673, 14.266, 7.757], [14.172, 2.883, 10.347], [5.763, 10.478, 1.093], [8.454, 13.504, 10.303], [11.138, 5.036, 7.75], [6.153, 1.124, 12.688], [5.916, 1.324, 1.691], [9.383, 14.139, 5.919], [12.294, 4.177, 10.939], [12.162, 7.834, 9.972], [8.555, 3.001, 5.323]]}}, "notes_on_the_results": {"why_null": "Values of tauc_gap_ev that aren't known to be sound are left out. Values of youngs_modulus_gpa, bulk_modulus_gpa and shear_modulus_gpa that aren't known to be sound are left out."}, "run_times": ["melt and quench on a learned NEP in LAMMPS, and an anneal on PET-MAD-S 1.6, of which only 4 hot melts are used here, 6 runs (100 atoms): 846 to 991 s each on 4 vCPUs (AMD EPYC).", "r²SCAN+rVV10 dynamics in the DFT code, for one of a quench's four stages, 16 runs (100 atoms): 177 to 339 s each on one H100.", "r²SCAN+rVV10 relaxation, 4 runs (100 atoms): 140 to 518 s each on 8 vCPUs (Intel Xeon).", "r²SCAN optical spectrum and HSE06 levels in the DFT code, 4 runs (100 atoms): 151 to 397 s each on 16 vCPUs (AMD EPYC, Intel Xeon).", "r²SCAN+rVV10 elastic constants in the DFT code, with the ions' moves proposed by the learned potential PET-MAD-S 1.6, 4 runs (100 atoms): 163 to 343 s each on 16 vCPUs (AMD EPYC, Intel Xeon).", "r²SCAN response to a field in the DFT code, 4 runs (100 atoms): 22 to 33 s each on one H100.", "r²SCAN+rVV10 force constants in the DFT code, along moves proposed by the learned potential PET-MAD-S 1.6, 4 runs (100 atoms): 126 to 381 s each on 16 vCPUs (AMD EPYC, Intel Xeon)."]}